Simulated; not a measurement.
{"formula": "Cr2Pt9Au", "space_group": "P4/mmm", "property": "electric field gradients and quadrupole couplings", "method": {"name": "r²SCAN", "program": "dft", "known_error": "These runs use the DFT code's usual PAW data, as the ground state did."}, "notes": ["The gradients are for atoms at rest. Vzz is the tensor's principal value of largest size. A coupling is the size of eQVzz/h, for the isotope's tabulated quadrupole moment Q (Stone, IAEA, INDC(NDS)-0833, 2021). A site's number counts its element's sites in the structure's order.", "Spin–orbit coupling is left out, which can move the gradients at and beside Pt and Au. In our tests it moved some heavy elements' by next to nothing, and Bi's in Bi₂Se₃ by over half.", "At Cr, Pt1, Pt2, Pt3 and Pt4, a coarser mesh of k-points may change the gradient by up to a quarter, or by 0.04 × 10²¹ V/m² where it is small.", "The gradients are those of the magnetic state, whose order, uneven filling of the orbitals or slight distortion can give a site a gradient or an asymmetry that the structure's symmetry forbids. Where it makes a site's atoms differ, the largest is given. An NQR line leaves out the hyperfine field of that order, which would split it.", "The remaining notes are on the crystal's structure and ground state.", "r²SCAN puts the magnetic metals Cr, Fe and Co too low in energy beside many of their compounds, so one that has been made can seem unstable, most of all where that element is among its competing phases.", "r²SCAN can give a metal moments that are too large, or that the real one lacks, and can choose the wrong order."], "values": {"sites": {"Cr": {"Vzz_1e21_V_per_m2": 0.68, "asymmetry": 0.0, "isotope": "53Cr", "quadrupole_coupling_size_MHz": 2.45, "highest_NQR_line_MHz": 1.22}, "Pt1": {"Vzz_1e21_V_per_m2": 4.74, "asymmetry": 0.0}, "Pt2": {"Vzz_1e21_V_per_m2": -4.15, "asymmetry": 0.09}, "Pt3": {"Vzz_1e21_V_per_m2": -4.65, "asymmetry": 0.0}, "Pt4": {"Vzz_1e21_V_per_m2": 2.96, "asymmetry": 0.69}, "Au": {"Vzz_1e21_V_per_m2": 4.56, "asymmetry": 0.0, "Vzz_axis": "along c", "isotope": "197Au", "quadrupole_coupling_size_MHz": 60.3, "highest_NQR_line_MHz": 30.1}}}, "structure": {"cell": {"a": 3.926, "c": 11.807}, "sites": [["Cr", "2g", 0, 0, 0.334], ["Pt", "1c", 0.5, 0.5, 0], ["Pt", "2e", 0, 0.5, 0.5], ["Pt", "2h", 0.5, 0.5, 0.3375], ["Pt", "4i", 0, 0.5, 0.1753], ["Au", "1a", 0, 0, 0]], "relaxed_in": "r²SCAN", "starting_structure": "a calculated one from the Alexandria database"}, "ground_state": {"method": "r²SCAN", "program": "dft", "energy_above_hull_meV_per_atom": 20, "magnetic_order": "antiferromagnetic"}, "notes_on_the_results": {"notes": ["By Löwdin's projections in the DFT code, Au's d orbitals hold 9.67 electrons, and dxy + dx²−y² − (dxz + dyz)/2 − dz² is −0.01, with z along the axis of Vzz. These counts move charge from anions to cations, so they compare only between sites with like neighbours, and to about 0.03 electron. A positive imbalance makes Vzz more positive, but uneven p orbitals, which aren't counted, often outweigh it.", "The gradient at Pt1, Pt2, Pt3 and Pt4 is what is left of large parts that cancel.", "The gradient at Au is less sure than the known error says. Those of linear gold(I) were 11 to 38% too small, and those of square-planar gold(III) up to 1.9 mm/s off, most of all where the measured one is near zero.", "We haven't compared a gradient at Pt1, Pt2, Pt3 and Pt4 with measurement, so the known error doesn't cover it."]}, "run_times": {"this_property": ["r²SCAN single point with electric field gradients (24 atoms, 512 k-points, spin-polarised): 2.5 min on 16 vCPUs (Intel Xeon).", "r²SCAN single point with electric field gradients on a coarser k-mesh as a check (24 atoms, 294 k-points, spin-polarised): 70 s on 16 vCPUs (Intel Xeon).", "r²SCAN single point (24 atoms, 294 k-points, spin-polarised): 86 s on 16 vCPUs (AMD EPYC).", "Together these used 81 vCPU-minutes."]}}